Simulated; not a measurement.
{"formula": "Nb2VGe6", "space_group": "C222", "property": "plasma frequency and Fermi velocity", "method": {"name": "r²SCAN", "program": "The DFT code and BoltzTraP2 26.3.1", "known_error": "In our tests on 28 metals, its plasma frequencies missed the measured ones by 13% in the median and were mostly too high, most of all in the magnets Fe and FeSn, at 1.7 and 2.6 times the measured."}, "notes": ["BoltzTraP2 interpolated the bands from 332 irreducible k-points. The sums over the Fermi surface are at 300 K, without spin–orbit coupling. The plasma frequency is Drude's, unscreened. All electrons are taken to have one mean free path λ, which isn't calculated. Correlations that make electrons heavier are left out.", "These are the figures of the magnetic order that is given, and can change much with that order.", "The remaining notes are on the crystal's structure and ground state.", "r²SCAN can give a metal moments that are too large, or that the real one lacks, and can choose the wrong order."], "structure": {"cell": {"a": 4.9, "b": 8.571, "c": 6.714}, "sites": [["Nb", "4k", 0.25, 0.25, 0.665], ["V", "2a", 0, 0, 0], ["Ge", "4g", 0, 0.3371, 0], ["Ge", "8l", 0.2505, 0.0802, 0.3282]], "relaxed_in": "r²SCAN", "starting_structure": "a calculated one from the Alexandria database"}, "values": {"plasma_frequency_eV": 2.26, "rms_fermi_velocity_1e5_m_per_s": 2.93, "resistivity_times_mean_free_path_1e-16_ohm_m2": 31.3, "lowest_plasma_frequency_eV": 2.05, "highest_plasma_frequency_eV": 2.38, "resistivity_times_mean_free_path_along_best_axis_1e-16_ohm_m2": 29.1, "resistivity_times_mean_free_path_along_worst_axis_1e-16_ohm_m2": 35.2}, "ground_state": {"method": "r²SCAN", "program": "dft", "energy_above_hull_meV_per_atom": 43, "magnetic_order": "antiferromagnetic"}, "notes_on_the_results": {"notes": ["The plasma frequency is 2.38 eV along b, 2.35 along c and 2.05 along a, with a root mean square of 2.26. On their own k-mesh, these sums have 0.36 states per eV and atom at the Fermi level.", "The resistivity times λ is 29.1 × 10⁻¹⁶ Ω m² along b, 30.2 along c and 35.2 along a, with a harmonic mean of 31.3."]}, "run_times": {"this_property": ["r²SCAN single point with band energies, 5 runs (18 atoms, 300 k-points, spin-polarised): from 64 s (bands at 60 k-points) to 2.8 min (bands at 320 k-points) on 16 vCPUs (AMD EPYC), summing to 11 min.", "BoltzTraP2, band interpolation and Boltzmann transport, 3 runs (18 atoms, 14 bands): from 3 s (60 irreducible k-points) to 7 s (332 irreducible k-points) on 4 vCPUs (AMD EPYC), summing to 13 s.", "Together these used 2.9 vCPU-hours."]}}